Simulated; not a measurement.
{"formula": "Hf6InGa", "space_group": "P4/mmm", "property": "Bader charges", "method": {"name": "r²SCAN, with Bader's analysis of the density", "program": "our DFT code", "known_error": "In our tests on over 100 crystals, our DFT code's and VASP's mean charges of an element differed by 0.01 e in the median, and by about 0.3 e at most, in perchlorates, where our DFT code's match a calculation with all the electrons."}, "notes": ["Sites are numbered by element in the order of the structure's list, and are given only where an element's atoms differ by 0.05 e or more.", "A Bader charge is not an oxidation state: in a salt it's usually smaller, and in an alloy it also counts how the atoms share the space.", "Our own script averages the atoms' charges, and gives any maximum of the density on a bond between two like atoms of a non-metal or metalloid to those atoms.", "Electrons between the atoms, as in an electride, count as an atom's unless the density has a maximum there.", "The values leave out spin–orbit coupling."], "values": {"mean_charges_e": {"Hf": 0.44, "In": -1.29, "Ga": -1.36}, "charges_of_unlike_sites_e": {"Hf1": 0.51, "Hf2": 0.37, "Hf3": 0.45}, "mean_basin_volumes_Å3": {"Hf": 19.4, "In": 26.0, "Ga": 22.9}}, "structure": {"cell": {"a": 4.356, "c": 8.703}, "sites": [["Hf", "1a", 0, 0, 0], ["Hf", "1b", 0, 0, 0.5], ["Hf", "4i", 0, 0.5, 0.2576], ["In", "1c", 0.5, 0.5, 0], ["Ga", "1d", 0.5, 0.5, 0.5]], "relaxed_in": "r²SCAN", "starting_structure": "a calculated one from the Alexandria database"}, "ground_state": {"method": "r²SCAN", "program": "our DFT code", "energy_above_hull_meV_per_atom": 51, "magnetic_order": "none"}, "run_times": {"this_property": ["Our DFT code, r²SCAN single point with Bader charges (8 atoms, 512 k-points): 22 s on 4 vCPUs (AMD EPYC)."]}}